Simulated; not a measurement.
{"formula": "Rb5KI6", "space_group": "C2/m", "property": "electric field gradients and quadrupole couplings", "method": {"name": "r²SCAN+rVV10", "program": "dft", "known_error": "In our tests on 74 crystals, 83 quadrupole couplings of various elements lay typically 10% from the measured ones, and within 25% four times in five, though small ones can be far off."}, "notes": ["The gradients are for atoms at rest. Vzz is the tensor's principal value of largest size. A coupling is the size of eQVzz/h, for the isotope's tabulated quadrupole moment Q (Stone, IAEA, INDC(NDS)-0833, 2021). A site's number counts its element's sites in the structure's order.", "Spin–orbit coupling is left out, which can move the gradients at and beside I. In our tests it moved some heavy elements' by next to nothing, and Bi's in Bi₂Se₃ by over half.", "The remaining notes are on the crystal's structure and ground state.", "The gap of a halide in r²SCAN+rVV10 is typically 25 to 35% too narrow, by our tests.", "With spin–orbit coupling a gap in r²SCAN+rVV10 is usually too narrow, so it needn't be nearer the real one than the gap without."], "caution": "Some of these results are doubtful; see the notes after them.", "values": {"sites": {"Rb1": {"Vzz_1e21_V_per_m2": -0.68, "asymmetry": 0.97, "isotope": "87Rb", "quadrupole_coupling_size_MHz": 2.2, "highest_NQR_line_MHz": 1.26}, "Rb2": {"Vzz_1e21_V_per_m2": -0.4, "asymmetry": 0.42, "isotope": "87Rb", "quadrupole_coupling_size_MHz": 1.28, "highest_NQR_line_MHz": 0.656}, "Rb3": {"Vzz_1e21_V_per_m2": 0.31, "asymmetry": 0.02, "isotope": "87Rb", "quadrupole_coupling_size_MHz": 0.992, "highest_NQR_line_MHz": 0.496}, "K": {"Vzz_1e21_V_per_m2": -0.028, "asymmetry": 0.34, "isotope": "39K", "quadrupole_coupling_size_MHz": 0.041, "highest_NQR_line_MHz": 0.021}, "I1": {"Vzz_1e21_V_per_m2": 1.22, "asymmetry": 0.64, "Vzz_axis": "along its bonds to K and Rb", "isotope": "127I", "quadrupole_coupling_size_MHz": 20.3, "highest_NQR_line_MHz": 5.71}, "I2": {"Vzz_1e21_V_per_m2": 1.22, "asymmetry": 0.37, "Vzz_axis": "along its bonds to K and Rb", "isotope": "127I", "quadrupole_coupling_size_MHz": 20.2, "highest_NQR_line_MHz": 5.92}}}, "structure": {"cell": {"a": 8.884, "b": 15.39, "c": 8.885, "beta": 109.5}, "sites": [["Rb", "2a", 0, 0, 0], ["Rb", "4g", 0, 0.3313, 0], ["Rb", "4h", 0, 0.1662, 0.5], ["K", "2d", 0, 0.5, 0.5], ["I", "4i", 0.2561, 0, 0.7469], ["I", "8j", 0.2451, 0.3367, 0.7456]], "relaxed_in": "r²SCAN+rVV10", "starting_structure": "a calculated one from the Alexandria database"}, "ground_state": {"method": "r²SCAN+rVV10", "program": "dft", "energy_above_hull_meV_per_atom": 1, "magnetic_order": "none"}, "notes_on_the_results": {"notes": ["By Löwdin's projections, I1's p orbital along the axis of Vzz holds 1.92 electrons, and the two across it 1.92 each on average; I2's p orbital along the axis of Vzz holds 1.92 electrons, and the two across it 1.92 each on average. These counts move charge from anions to cations, so they compare only between sites with like neighbours, and to about 0.03 electron. In our tests an imbalance of under 0.2 electron followed the gradient poorly.", "Where the asymmetry is near 1, Vzz's sign and axis say little."]}, "run_times": {"this_property": ["r²SCAN+rVV10 single point with electric field gradients (12 atoms, 80 k-points): 16 s on 16 vCPUs (Intel Xeon).", "r²SCAN+rVV10 single point (12 atoms, 80 k-points): 22 s on 16 vCPUs (Intel Xeon).", "Together these used 10 vCPU-minutes."]}}